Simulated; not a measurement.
{"series": "one dangling bond's passivants (at H185, a dangling bond on C, backed by three Si) in a stack of SiO₂ on the polar faces of 4H-SiC (model 2), by the passivant", "what_changes": "the passivant", "about": "These values are gathered from the members' own records, and the series may have further members that aren't given here. A pair of members is compared in the methods that have both. The methods disagree on it if two put it in opposite orders, each by more than any stated margin, and it's otherwise too close to tell if one is within that margin. Signs are counted likewise. A percentage is null where the mean size is within the margin. Agreement between methods doesn't show that they're right.", "quantities": [{"quantity": "the binding energy against the free atoms or radicals, in eV, with the Fermi level at mid-gap in 4H-SiC", "methods_and_checks": ["Plane-wave PAW DFT, with waves that fade out about a cutoff of 510 eV and end at 561, the one k-point (¼, ¼, ¼) and 0.01 eV of Gaussian smearing. The meta-GGA r²SCAN and the screened hybrid HSE06 each relaxed all the atoms, at a fixed lattice. The learned potential PET-MAD proposed the forms. Each defect is in its lowest held charge, and a group such as OH is whole unless a note says otherwise. A layer's band edges are calculated apart, in the same functional on a k-mesh, and lined up by the potential at its inner atoms. They are the bulk material's, and lack a thin layer's confinement, though a monolayer's are those of the lone sheet. A crystal's have r²SCAN's shift from spin–orbit coupling, which nothing else has, and a glass's lie in the tails of its bands. Against 10 measured activation energies of H₂'s reaction with dangling bonds and of the H's loss, with zero-point terms, HSE06 was 0.35 eV off on average (16% of their size). That missed our marks, but beat predicting no change between like cases. The others' mean misses were: HISS 0.36 eV (17%), r²SCAN 0.39 eV (18%). At the Si and Ge of a channel, its barriers counted from H₂ in the gas were on average 0.33 eV too low (21%), and its energies to free an H atom 0.48 eV too high (18%). Some of the measured barriers count from H₂ dissolved in the oxide, which could move that first error by 0.1 eV (6%) either way. Those are all in Si, SiGe, SiC or SiO₂, and no other material's, passivant's or step's energy was checked. r²SCAN's anharmonic X–H stretches were on average 2.6% from 12 measured ones, some of them on free surfaces. That failed our check, as it did no better between like cases than predicting no change. Against 10 measured levels of dangling bonds at Si and SiC under SiO₂, HSE06 was 0.58 eV off on average (28% of the gap). That failed our check, as it did no better between like cases than predicting no change. On Si its +1/0 levels were on average 0.31 eV too low (28%), and its 0/−1 levels 0.13 eV too high (12%). On SiC those of a C adatom over a second-layer C, which may not be the measured centre, were 2.01 eV too high (62%). On the hollow site, which was tried afterwards, its +1/0 level was 0.43 eV too low (13%), and its 0/−1 level 0.92 eV too high (28%). Against 46 measured levels of main-group defects in bulk crystals, placed in the middle of such stacks' channels, HSE06 gave a value for 43, and was 0.13 eV off on average (7% of the gap). That missed our marks, but beat predicting no change between like cases. Against 24 measured levels of transition metals placed likewise, HSE06 was 0.18 eV off on average (13% of the gap). That passed our check. Against 9 measured levels in insulators, which are less surely assigned, HSE06 gave a value for 7, and was 0.54 eV off on average (8% of the insulator's calculated gap), mostly too low. That missed our marks, but beat predicting no change between like cases. Against 36 measured valence offsets at insulators, HSE06 was 0.73 eV off on average (36% of their size), mostly too low. That missed our marks, but beat predicting no change between like cases. HSE06's isotropic hyperfine couplings were a median of 22% from 9 measured ones. That missed our marks, but beat predicting no change between like cases. For SiO₂ on the polar faces of 4H-SiC (model 2), the HSE06 barrier for holes from 4H-SiC into amorphous SiO₂, at its (0001) face, is 0.59 eV (21%) under the median of 4 laboratories' measurements, which span 1.1 eV. For SiO₂ on the polar faces of 4H-SiC (model 2), the HSE06 barrier for electrons from the valence edge of 4H-SiC into amorphous SiO₂, at its (0001) face, is 0.77 eV (13%) under one laboratory's measurement. On SiO₂ on the polar faces of 4H-SiC (model 2): The disorder of so small a cell leaves a built-in field of about 0.6 V/nm in the film, in HSE06, which shifts its levels with depth."], "members": [{"member": "F", "note": "The stack was built round an H atom at this site, so a larger passivant may have less room than one that was there as the insulator grew.", "HSE06": 3.47, "HISS": 3.49, "r²SCAN": 3.47}, {"member": "H", "HSE06": 4.37, "HISS": 4.4, "r²SCAN": 4.23}], "agreement": {"margin": 0.05, "all methods": {"on_each_member's_sign": {"agree": 2, "disagree": 0}, "on_each_pair's_order": {"agree": 1, "disagree": 0}}, "HISS against HSE06": {"on_each_member's_sign": {"agree": 2, "disagree": 0}, "on_each_pair's_order": {"agree": 1, "disagree": 0}, "mean_difference": 0.025, "mean_absolute_difference_as_percent_of_the_mean_size": 0.6, "mean_absolute_difference_in_changes_between_members_as_percent_of_their_mean_size": 1.1}, "r²SCAN against HSE06": {"on_each_member's_sign": {"agree": 2, "disagree": 0}, "on_each_pair's_order": {"agree": 1, "disagree": 0}, "mean_difference": -0.07, "mean_absolute_difference_as_percent_of_the_mean_size": 1.8, "mean_absolute_difference_in_changes_between_members_as_percent_of_their_mean_size": 15.6}}}, {"quantity": "the energy that passivation takes up, in eV, with atoms exchanged with their elements and the Fermi level at mid-gap in 4H-SiC", "methods_and_checks": ["Plane-wave PAW DFT, with waves that fade out about a cutoff of 510 eV and end at 561, the one k-point (¼, ¼, ¼) and 0.01 eV of Gaussian smearing. The meta-GGA r²SCAN and the screened hybrid HSE06 each relaxed all the atoms, at a fixed lattice. The learned potential PET-MAD proposed the forms. Each defect is in its lowest held charge, and a group such as OH is whole unless a note says otherwise. A layer's band edges are calculated apart, in the same functional on a k-mesh, and lined up by the potential at its inner atoms. They are the bulk material's, and lack a thin layer's confinement, though a monolayer's are those of the lone sheet. A crystal's have r²SCAN's shift from spin–orbit coupling, which nothing else has, and a glass's lie in the tails of its bands. Against 10 measured activation energies of H₂'s reaction with dangling bonds and of the H's loss, with zero-point terms, HSE06 was 0.35 eV off on average (16% of their size). That missed our marks, but beat predicting no change between like cases. The others' mean misses were: HISS 0.36 eV (17%), r²SCAN 0.39 eV (18%). At the Si and Ge of a channel, its barriers counted from H₂ in the gas were on average 0.33 eV too low (21%), and its energies to free an H atom 0.48 eV too high (18%). Some of the measured barriers count from H₂ dissolved in the oxide, which could move that first error by 0.1 eV (6%) either way. Those are all in Si, SiGe, SiC or SiO₂, and no other material's, passivant's or step's energy was checked. r²SCAN's anharmonic X–H stretches were on average 2.6% from 12 measured ones, some of them on free surfaces. That failed our check, as it did no better between like cases than predicting no change. Against 10 measured levels of dangling bonds at Si and SiC under SiO₂, HSE06 was 0.58 eV off on average (28% of the gap). That failed our check, as it did no better between like cases than predicting no change. On Si its +1/0 levels were on average 0.31 eV too low (28%), and its 0/−1 levels 0.13 eV too high (12%). On SiC those of a C adatom over a second-layer C, which may not be the measured centre, were 2.01 eV too high (62%). On the hollow site, which was tried afterwards, its +1/0 level was 0.43 eV too low (13%), and its 0/−1 level 0.92 eV too high (28%). Against 46 measured levels of main-group defects in bulk crystals, placed in the middle of such stacks' channels, HSE06 gave a value for 43, and was 0.13 eV off on average (7% of the gap). That missed our marks, but beat predicting no change between like cases. Against 24 measured levels of transition metals placed likewise, HSE06 was 0.18 eV off on average (13% of the gap). That passed our check. Against 9 measured levels in insulators, which are less surely assigned, HSE06 gave a value for 7, and was 0.54 eV off on average (8% of the insulator's calculated gap), mostly too low. That missed our marks, but beat predicting no change between like cases. Against 36 measured valence offsets at insulators, HSE06 was 0.73 eV off on average (36% of their size), mostly too low. That missed our marks, but beat predicting no change between like cases. HSE06's isotropic hyperfine couplings were a median of 22% from 9 measured ones. That missed our marks, but beat predicting no change between like cases. For SiO₂ on the polar faces of 4H-SiC (model 2), the HSE06 barrier for holes from 4H-SiC into amorphous SiO₂, at its (0001) face, is 0.59 eV (21%) under the median of 4 laboratories' measurements, which span 1.1 eV. For SiO₂ on the polar faces of 4H-SiC (model 2), the HSE06 barrier for electrons from the valence edge of 4H-SiC into amorphous SiO₂, at its (0001) face, is 0.77 eV (13%) under one laboratory's measurement. On SiO₂ on the polar faces of 4H-SiC (model 2): The disorder of so small a cell leaves a built-in field of about 0.6 V/nm in the film, in HSE06, which shifts its levels with depth."], "members": [{"member": "F", "note": "The stack was built round an H atom at this site, so a larger passivant may have less room than one that was there as the insulator grew.", "HSE06": -2.69, "HISS": -2.84, "r²SCAN": -2.61}, {"member": "H", "HSE06": -2.1, "HISS": -2.14, "r²SCAN": -1.89}], "agreement": {"margin": 0.05, "all methods": {"on_each_member's_sign": {"agree": 2, "disagree": 0}, "on_each_pair's_order": {"agree": 1, "disagree": 0}}, "HISS against HSE06": {"on_each_member's_sign": {"agree": 2, "disagree": 0}, "on_each_pair's_order": {"agree": 1, "disagree": 0}, "mean_difference": -0.095, "mean_absolute_difference_as_percent_of_the_mean_size": 4.0, "mean_absolute_difference_in_changes_between_members_as_percent_of_their_mean_size": 18.6}, "r²SCAN against HSE06": {"on_each_member's_sign": {"agree": 2, "disagree": 0}, "on_each_pair's_order": {"agree": 1, "disagree": 0}, "mean_difference": 0.145, "mean_absolute_difference_as_percent_of_the_mean_size": 6.1, "mean_absolute_difference_in_changes_between_members_as_percent_of_their_mean_size": 22.0}}}]}